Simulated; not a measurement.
{"formula": "Er3Os", "space_group": "Pnma", "property": "Bader charges", "method": {"name": "r²SCAN, with Bader's analysis of the density", "program": "our DFT code", "known_error": "In our tests on ten compounds of lanthanides with 4f in the core, our DFT code's charge on the lanthanide was 0.03 to 0.08 e higher than VASP's, and no other element's differed by more."}, "notes": ["Sites are numbered by element in the order of the structure's list, and are given only where an element's atoms differ by 0.05 e or more.", "A Bader charge is not an oxidation state: in a salt it's usually smaller, and in an alloy it also counts how the atoms share the space.", "Our own script averages the atoms' charges, and gives any maximum of the density on a bond between two like atoms of a non-metal or metalloid to those atoms.", "Electrons between the atoms, as in an electride, count as an atom's unless the density has a maximum there.", "The values leave out spin–orbit coupling.", "The remaining notes are on the crystal's structure and ground state.", "Er is calculated as trivalent, with its 4f electrons held in the core, so their moment and levels are left out. Its PAW file is pslibrary's, regenerated with an added f projector that was set by agreement with VASP.", "The ground state's values with spin–orbit coupling are our DFT code's without it, plus the changes that VASP finds in r²SCAN, since our DFT code can't add it with our PAW files that hold 4f electrons in the core."], "structure": {"cell": {"a": 7.306, "b": 8.899, "c": 6.245}, "sites": [["Er", "4c", 0.0411, 0.25, 0.1271], ["Er", "8d", 0.1739, 0.0628, 0.6686], ["Os", "4c", 0.3835, 0.25, 0.9643]], "relaxed_in": "r²SCAN", "starting_structure": "a calculated one from the Materials Project"}, "values": {"mean_charges_e": {"Er": 0.99, "Os": -2.96}, "charges_of_unlike_sites_e": {"Er1": 0.93, "Er2": 1.01}, "mean_basin_volumes_Å3": {"Er": 21.6, "Os": 36.6}}, "ground_state": {"method": "r²SCAN", "program": "our DFT code", "energy_above_hull_meV_per_atom": 0, "magnetic_order_without_4f_moments": "none"}, "run_times": {"this_property": ["Our DFT code, r²SCAN single point with Bader charges (16 atoms, 240 k-points): 27 s on 16 vCPUs (AMD EPYC)."]}}